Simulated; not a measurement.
{"formula": "Co2FeAl", "space_group": "Fm-3m", "property": "dilute substitutional solute", "of": {"solute": "Ge"}, "method": {"name": "r²SCAN supercell, relaxed in a fixed cell and corrected for its strain", "program": "dft", "known_error": "In pure non-magnetic metals, plain r²SCAN missed 22 measured heats of solution by 0.13 eV on average and up to 0.5, 32 changes of volume by 0.6 Å³ and up to 3.8, with transition metals' the worst, and 18 bindings with a vacancy by 0.07 eV and up to 0.2, and all three heats at saturation were 0.3 to 0.7 eV too high; no compound was checked; no magnet was checked in this functional."}, "notes": ["One atom of Ge took the place of one of Al or Fe or Co in a ferromagnetic supercell of 64 atoms that repeats every 9.8 Å, and the atoms were relaxed in the fixed cell. Each of three unlike sites was calculated.", "No site between the atoms was calculated. Each relaxation kept its starting symmetry, so a lower form with less would have been missed. Zero-point motion and the entropy of vibrations are left out.", "The remaining notes are on the crystal's structure and ground state.", "r²SCAN can give a metal moments that are too large, or that the real one lacks, and can choose the wrong order."], "structure": {"cell": {"a": 5.659}, "sites": [["Co", "8c", 0.25, 0.25, 0.25], ["Fe", "4a", 0, 0, 0], ["Al", "4b", 0.5, 0.5, 0.5]], "relaxed_in": "r²SCAN", "starting_structure": "a calculated one from the Materials Project"}, "values": {"replaces": "Al", "heat_of_solution_from_its_element_eV": -0.64, "chemical_potential_of_the_replaced_atom_for_that_heat_from_its_element_eV": -1.12, "heat_of_solution_at_saturation_eV": -0.27, "change_of_volume_Å3_per_solute_atom": 0.9}, "ground_state": {"method": "r²SCAN", "program": "dft", "energy_above_hull_meV_per_atom": 0, "magnetic_order": "ferromagnetic"}, "notes_on_the_results": {"notes": ["Its heat of solution on Al is −0.64 eV, counted from Ge (space group Fd-3m), so dissolving it gives off heat. That is for the growth of the host that favours the solute most, with a chemical potential, counted from the element at 0 K, of −1.12 eV for Al, in equilibrium with elemental Co and solid Fe₃Co₄Al from Alexandria. It would be 0.04 eV on Fe and 0.85 eV on Co, in the growth that favours each. So those differences aren't site preferences. In a growth in which the host is poorest in Al, the Ge prefers the site of Al to that of Fe by 0.73 eV. In a growth in which the host is poorest in Fe, the Ge prefers the site of Al to that of Fe by 0.63 eV. In a growth in which the host is poorest in Co, the Ge prefers the site of Al to that of Fe by 0.63 eV. At saturation the heat on Al is −0.27 eV, with chemical potentials, counted from the elements at 0 K, of 0.00 eV for Ge and −0.75 eV for Al, in equilibrium with solid Co₂FeGe from the Materials Project. With little or no cost even then, it may dissolve far beyond the dilute limit, or form a compound that isn't listed.", "Relaxing moves the nearest atoms: 8 Co by 0.01 Å inwards on average; 6 Fe by 0.02 Å outwards on average. By the cell's stress and the host's bulk modulus, each atom of Ge would swell the crystal by 0.9 Å³, or 8% of a mean atom's volume. The Ge has next to no moment. It changes the crystal's net moment by +0.87 μB."]}, "run_times": {"this_property": ["Choice of a supercell: 3 s on 16 vCPUs (Intel Xeon).", "r²SCAN single point, 3 runs (4 atoms, 3,456 k-points, spin-polarised): 8 to 10 s each on 4 vCPUs, summing to 27 s.", "r²SCAN single point, 3 runs (64 atoms, 6×6×6 k-mesh, spin-polarised): 83 s to 2.5 min each on 16 vCPUs (AMD EPYC), summing to 5.5 min.", "r²SCAN relaxation in a fixed cell, 6 runs (64 atoms, 3×3×3 k-mesh, spin-polarised): from 18 s (3 steps) to 69 s (5 steps) on 16 vCPUs (AMD EPYC), summing to 4.3 min.", "Together these used 2.7 vCPU-hours.", "Its runs, timed or not, include those on the perfect crystal, but not any shared ones behind its elements' energies and its competing phases."]}}